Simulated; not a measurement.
{"series": "Loss of H from CHZ3 as a radical, in the gas", "what_changes": "the ligand Z, which stays", "about": "These values are gathered from the members' own records, and the series may have further members that aren't given here. A pair of members is compared in the methods that have both. The methods disagree on it if two put it in opposite orders, each by more than any stated margin, and it's otherwise too close to tell if one is within that margin. Signs are counted likewise. A percentage is null where the mean size is within the margin. Agreement between methods doesn't show that they're right.", "quantities": [{"quantity": "the reaction's enthalpy at 298 K, in kJ/mol", "methods_and_checks": ["Single points, in Gaussian bases, on PBE0-D3(BJ) structures, with shared vibrational and spin–orbit terms. CCSD(T) is in a triple-zeta basis, with MP2's correction to quadruple zeta. A member may never have been made. The check that follows covers only the members that are marked as within it. On 36 measured main-group bond enthalpies (nearly all to H, halogens or alkyls, and none of them to Ga or In), ωB97M-V is off by a mean of 10 kJ/mol (3.1%), and passes the marks that were set beforehand."], "members": [{"member": "CH4 (Z = H)", "note": "It's within the check.", "ωB97M-V": 438.7, "PBE0-D3(BJ)": 426.1, "r²SCAN-D4": 419.3, "ωB97M(2)": 440.6, "CCSD(T)": 436.2}, {"member": "CHF3 (Z = F)", "note": "It's within the check.", "ωB97M-V": 445.8, "PBE0-D3(BJ)": 425.0, "r²SCAN-D4": 419.9, "ωB97M(2)": 445.4, "CCSD(T)": 446.9}, {"member": "CHCl3 (Z = Cl)", "note": "It's within the check.", "ωB97M-V": 389.9, "PBE0-D3(BJ)": 369.3, "r²SCAN-D4": 364.1, "ωB97M(2)": 391.5, "CCSD(T)": 391.7}, {"member": "CHBr3 (Z = Br)", "note": "It's within the check.", "ωB97M-V": 393.1, "PBE0-D3(BJ)": 373.1, "r²SCAN-D4": 367.4, "ωB97M(2)": 393.4, "CCSD(T)": 393.0}, {"member": "CHI3 (Z = I)", "note": "It's within the check.", "ωB97M-V": 384.1, "PBE0-D3(BJ)": 364.4, "r²SCAN-D4": 358.1, "ωB97M(2)": 383.5, "CCSD(T)": 383.0}], "agreement": {"margin": 4.0, "all methods": {"on_each_member's_sign": {"agree": 5, "disagree": 0}, "on_each_pair's_order": {"agree": 8, "disagree": 0, "too_close_to_tell": 2}}, "PBE0-D3(BJ) against ωB97M-V": {"on_each_member's_sign": {"agree": 5, "disagree": 0}, "on_each_pair's_order": {"agree": 8, "disagree": 0, "too_close_to_tell": 2}, "mean_difference": -18.7, "mean_absolute_difference_as_percent_of_the_mean_size": 4.6, "mean_absolute_difference_in_changes_between_members_as_percent_of_their_mean_size": 10.0}, "r²SCAN-D4 against ωB97M-V": {"on_each_member's_sign": {"agree": 5, "disagree": 0}, "on_each_pair's_order": {"agree": 8, "disagree": 0, "too_close_to_tell": 2}, "mean_difference": -24.6, "mean_absolute_difference_as_percent_of_the_mean_size": 6.0, "mean_absolute_difference_in_changes_between_members_as_percent_of_their_mean_size": 7.8}, "ωB97M(2) against ωB97M-V": {"on_each_member's_sign": {"agree": 5, "disagree": 0}, "on_each_pair's_order": {"agree": 9, "disagree": 0, "too_close_to_tell": 1}, "mean_difference": 0.56, "mean_absolute_difference_as_percent_of_the_mean_size": 0.2, "mean_absolute_difference_in_changes_between_members_as_percent_of_their_mean_size": 4.1}, "CCSD(T) against ωB97M-V": {"on_each_member's_sign": {"agree": 5, "disagree": 0}, "on_each_pair's_order": {"agree": 9, "disagree": 0, "too_close_to_tell": 1}, "mean_difference": -0.16, "mean_absolute_difference_as_percent_of_the_mean_size": 0.3, "mean_absolute_difference_in_changes_between_members_as_percent_of_their_mean_size": 6.3}}}, {"quantity": "the length of the bond that breaks, in Å", "methods_and_checks": ["Relaxed in PBE0-D3(BJ), in the DFT code. On 33 measured gas-phase bond lengths, PBE0-D3(BJ) is off by a mean of 0.009 Å (0.5%), and passes the marks that were set beforehand."], "members": [{"member": "CH4 (Z = H)", "PBE0-D3(BJ)": 1.089}, {"member": "CHF3 (Z = F)", "PBE0-D3(BJ)": 1.091}, {"member": "CHCl3 (Z = Cl)", "PBE0-D3(BJ)": 1.084}, {"member": "CHBr3 (Z = Br)", "PBE0-D3(BJ)": 1.082}, {"member": "CHI3 (Z = I)", "PBE0-D3(BJ)": 1.083}]}]}